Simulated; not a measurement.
{"formula": "Nb2AlC", "space_group": "P6_3/mmc", "property": "the elastic constants, and the bulk, shear and Young's moduli, in a hybrid", "method": {"name": "small strains in a hybrid, starting from the crystal as relaxed in PBE0", "program": "dft", "run_in": "PBE0", "as_run": ["The DFT code strained the relaxed crystal in PBE0. Its stresses are corrected for a coarse k-mesh by runs of r²SCAN. r²SCAN has next to no gap there, so that correction is rough. With unscreened exchange a metal's shear constants may be further off."], "in_general": "The crystal is strained slightly along each independent direction, in the hybrid that relaxed it and its own magnetic order. Each cell's atoms are relaxed on a coarse k-mesh, and r²SCAN's change of stress on a fine one corrects for that, except in a magnetic or correlated insulator, or where a strain nearly closes r²SCAN's gap. The moduli are Hill's means at 0 K. The DFT code relaxes the crystal and each strained cell's atoms, and gives the stresses. Our own scripts combine them and fit the constants.", "caveats": ["Those differ slightly, which adds to the error of any difference between the runs, and can by itself fail a check."]}, "caution": "Some of these results are doubtful; see the notes after them.", "structure": {"cell": {"a": 3.113, "c": 13.799}, "sites": [["Nb", "4f", "1/3", "2/3", 0.5872], ["Al", "2c", "1/3", "2/3", 0.25], ["C", "2a", 0, 0, 0]], "relaxed_in": "PBE0", "starting_structure": "a calculated one from the Materials Project"}, "values": {"bulk_modulus_in_GPa": 181, "shear_modulus_in_GPa": 131, "Young's_modulus_in_GPa": 316}, "notes_on_the_results": {"notes": ["The DFT code strained the relaxed crystal in PBE0. Its stresses are corrected for a coarse k-mesh by runs of r²SCAN. r²SCAN has next to no gap there, so that correction is rough. With unscreened exchange a metal's shear constants may be further off.", "Elastic constants in GPa (atoms relaxed under strains of about 2%, x along a and y in the plane of a and b): C₁₁ = 337, C₁₂ = 85.9, C₁₃ = 113, C₃₃ = 327, C₄₄ = 154.", "A polycrystal, by Hill's mean: bulk modulus 181 GPa, shear modulus 131 GPa, Young's modulus 316 GPa, Poisson's ratio 0.21.", "With 162 k-points on the coarse mesh in place of 128, the bulk and shear moduli are 181 and 133 GPa, and single strains' stiffnesses move by up to 8%.", "Held at the hybrid's lattice and not its own, and with its atoms relaxed, r²SCAN gives a bulk modulus of 190 GPa and a shear modulus of 121 GPa."], "on_the_method": {"caveats": ["With 162 k-points on the coarse mesh in place of 128, the bulk and shear moduli are 181 and 133 GPa, and single strains' stiffnesses move by up to 8%."]}}, "run_times": {"this_calculation": ["r²SCAN relaxation in a fixed cell for the elastic constants, 5 runs (8 atoms, 2,420 k-points): from 11 s (4 steps) to 68 s (5 steps) on 16 vCPUs, summing to 2.9 min.", "PBE0 relaxation in a fixed cell for the elastic constants, 4 runs (8 atoms, 128 k-points): from 48 s (4 steps) to 8.3 min (6 steps) on 16 vCPUs, summing to 12 min.", "r²SCAN single point for the elastic constants, 8 runs (8 atoms): from 7 s to 21 s (both of those: 162 k-points) on 4 vCPUs (Intel Xeon), summing to 98 s.", "r²SCAN single point for the elastic constants, 2 runs (8 atoms, 2,420 k-points): 19 to 26 s each on 4 vCPUs (Intel Xeon).", "r²SCAN single point for the elastic constants, 2 runs (8 atoms, 2,420 k-points): 19 to 20 s each on 16 vCPUs (Intel Xeon).", "PBE0 single point for the elastic constants, 4 runs (8 atoms, 162 k-points): 19 to 74 s each on 16 vCPUs (AMD EPYC), summing to 2.7 min.", "Together these used 4.9 vCPU-hours."]}}